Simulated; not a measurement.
{"formula": "La5PtGa2", "space_group": "Pbam", "property": "relaxed structure and formation energy", "method": {"name": "r²SCAN", "program": "dft", "known_error": "On alloys and other crystals with few anions or none in our tests, it missed measured formation enthalpies by 0.05 eV per atom and volumes by 1.5% on average. Its competing phases and elements may have used any of our builds. Put on one zero, their energies agreed within 0.13 meV per atom in nine of ten, but about one magnetic run in fifty ended in another state."}, "notes": ["A learned potential took the relaxation's first steps, and DFT finished it. No distortion of lower symmetry was looked for, except any that an order of spins or orbitals brings, so the crystal may be unstable against one.", "The values with spin–orbit coupling rest on a further run, with no atom moved. All the others leave it out.", "The hull is built from a list of measured and predicted phases of these elements, in the same method. Most of those were relaxed by a learned potential and then loosely by DFT, which in a few left the potential's cell as it was.", "In our tests the cohesive energies of 22 transition metals missed by 0.4 eV per atom on average, and a compound carries its elements' errors in proportion.", "The states at the Fermi level are averaged over about 0.1 eV.", "A label such as La1 counts that element's sites, in the structure's order.", "The formation energy is relative to double hcp La, fcc Pt and α-Ga.", "Our list of phases has no other structure of this formula, so none was compared."], "values": {"formation_energy_eV_per_atom": -0.677, "energy_above_hull_meV_per_atom": 33, "cohesive_energy_eV_per_atom": 4.55, "band_gap_eV": 0.0, "states_at_fermi_level_per_eV_per_atom": 1.08, "unenhanced_sommerfeld_coefficient_mJ_per_K2_per_mol_of_atoms": 2.54, "density_g_per_cm3": 7.1, "volume_Å3_per_atom": 30.08, "magnetic_order": "none", "formation_energy_with_spin_orbit_eV_per_atom": -0.674, "band_gap_with_spin_orbit_eV": 0.0, "states_at_fermi_level_with_spin_orbit_per_eV_per_atom": 1.04, "dimensions_of_bonding": 3, "is_polar": false, "nearest_neighbours_Å": {"La–Pt": 2.91, "La–Ga": 3.24}, "neighbours": {"La1": "4 Ga at 3.25 Å, 8 La (4 at 3.60, 2 at 3.83 and 2 at 3.87 Å) and 2 Pt at 3.94 Å", "La2": "1 Pt at 2.91 Å, 4 Ga (2 at 3.30 and 2 at 3.37 Å) and 6 La at 3.83 to 3.95 Å", "La3": "2 Pt at 2.98 Å, 3 Ga (1 at 3.24, 1 at 3.36 and 1 at 3.65 Å) and 7 La at 3.53 to 3.95 Å", "Pt": "8 La (2 at 2.91, 4 at 2.98 and 2 at 3.94 Å)", "Ga": "9 La at 3.24 to 3.65 Å"}, "lowest_mixture_of_other_formulas": [{"formula": "La7Pt3", "space_group": "P6_3mc", "share_of_atoms": 0.417, "formation_energy_eV_per_atom": -0.844, "structure_is_from": "the Materials Project"}, {"formula": "La5Ga3", "space_group": "P4/ncc", "share_of_atoms": 0.333, "formation_energy_eV_per_atom": -0.557, "structure_is_from": "the Materials Project"}, {"formula": "LaGa", "space_group": "Cmcm", "share_of_atoms": 0.25, "formation_energy_eV_per_atom": -0.69, "structure_is_from": "the Materials Project"}], "energy_above_that_mixture_meV_per_atom": 33}, "structure": {"cell": {"a": 7.888, "b": 12.689, "c": 4.808}, "sites": [["La", "2a", 0, 0, 0], ["La", "4g", 0.1507, 0.2906, 0], ["La", "4h", 0.1851, 0.5781, 0.5], ["Pt", "2c", 0, 0.5, 0], ["Ga", "4h", 0.071, 0.8336, 0.5]], "relaxed_in": "r²SCAN", "before_relaxation": {"source": "a calculated one from the Alexandria database", "space_group": "Pbam", "cell": {"a": 7.905, "b": 12.601, "c": 4.833}, "sites": [["La", "2a", 0, 0, 0], ["La", "4g", 0.1486, 0.2896, 0], ["La", "4h", 0.1857, 0.5781, 0.5], ["Pt", "2c", 0, 0.5, 0], ["Ga", "4h", 0.0724, 0.8342, 0.5]]}}, "notes_on_the_results": {"notes": ["No lower state came from starting with parallel or opposed spins. The first, coarse run had moments, which died in the relaxation."]}, "run_times": {"relaxation_and_ground_state": ["The learned potential PET-MAD, first guess at the structure, which DFT may not use (16 atoms): 13 s on 4 vCPUs (AMD EPYC).", "r²SCAN single point, 2 runs (16 atoms): 19 s (72 k-points, light settings) and 54 s (24 k-points, spin-polarised) on 4 vCPUs (AMD EPYC).", "r²SCAN single point, 12 runs (16 atoms): from 13 s to 34 s (both of those: 72 k-points, spin-polarised, light settings) on 16 vCPUs (AMD EPYC), summing to 4.1 min.", "r²SCAN relaxation, 2 runs (16 atoms, 96 k-points, spin-polarised, 8 steps): 61 to 75 s each on 16 vCPUs (AMD EPYC).", "r²SCAN single point with band energies (16 atoms, 120 k-points, bands at 108 k-points): 40 s on 16 vCPUs (AMD EPYC).", "r²SCAN single point with density of states (16 atoms, 48 k-points, 384-point k-mesh for the density of states): 22 s on 16 vCPUs (AMD EPYC).", "r²SCAN+SOC single point with density of states (16 atoms, 48 k-points, 384-point k-mesh for the density of states): 87 s on 16 vCPUs (AMD EPYC).", "Together these used 2.4 vCPU-hours."]}}